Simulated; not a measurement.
{"material": "amorphous SiO₂/largely crystalline HfO₂ with an oxide layer of 75% U and 25% Te", "family": "dipole layers between amorphous silica and largely crystalline hafnia", "design": {"dopant": "Te", "codopant": "U", "share": 75}, "added_cations_1e14_per_cm2": {"Te": 1.81, "U": 5.44}, "method": "Learned potentials made this structure. NEP89 quenched the two films, and PET-MAD relaxed them, and then, with every mass set to 25 u, melted the middle of the stack at 5000 K, held it at 3200 K for 4.5 ps, cooled it to 1400 K in 9 ps and then to 100 K, and relaxed it. r²SCAN at 500 eV (PAW, Γ point, dipole correction) then relaxed it for up to 12 steps, towards 0.12 eV/Å. Atoms tagged 0 stayed where the potentials put them, and those tagged 2 moved as one body. The undoped stacks' and crystalline oxides' values were calculated beforehand in the DFT code, with the same PAW files. A threshold shift is the vacuum step of a blank, which is the same stack with a layer of HfO₂, less this stack's.", "check_against_measurements": "This method missed its check: for six elements, differences between mean shifts were 0.32 V off, where 0.25 was allowed and predicting no change gives 0.44. That supports a large change's direction, and not its size. The other quantities are unchecked. No measured shift was compared for Te. No measured shift was compared for U.", "limits": "There is no silicon channel, gate metal or fixed charge, and the layer was put at the interface by hand. The potentials have no explicit long-range electrostatics. PET-MAD's energies favour large dipoles more than r²SCAN's do, so it probably exaggerates differences between layers. The slab's free faces can set its gap. The melt's height is fixed by an assumed volume for each oxide, which the added thickness mostly repeats.", "note": "This is one small glass. Its step scatters from glass to glass by 0.6 to 1.2 V, depending on the layer, so only the mean of many is a prediction. A state's shares are as the DFT code divides it among the atoms, and another division would give other shares.", "zero_of_the_shifts": "The blank only adds HfO₂ to HfO₂, which should shift nothing, yet its vacuum step lies 0.26 ± 0.05 V from that of the stack with no layer, for an unknown cause. So the zero of these shifts is unsure by about that much, and those from the blank were mostly more negative than the measured ones.", "threshold_shift_of_all_cells_V": {"mean": -0.305, "standard_error": 0.071, "cells": 121, "mean_from_the_stack_with_no_layer": -0.029}, "r2SCAN": {"vacuum_step_hafnia_less_silica_eV": -2.534, "slab_gap_eV": 0.68, "highest_filled_state_shares": {"Si": 0.01, "O": 0.91, "Hf": 0.0, "Te": 0.07, "U": 0.01}, "lowest_empty_state_shares": {"Si": 0.0, "O": 0.1, "Hf": 0.0, "Te": 0.0, "U": 0.89}, "threshold_shift_V": 0.669, "largest_force_left_eV_per_angstrom": 0.353, "dopants": {"Te": {"effective_coordination_number": 3.08, "oxygen_bond_angstrom": 1.893, "share_of_its_oxygens_on_Si": 0.43, "share_of_its_oxygens_on_Hf": 0.29}, "U": {"effective_coordination_number": 5.05, "oxygen_bond_angstrom": 2.056, "share_of_its_oxygens_on_Si": 0.07, "share_of_its_oxygens_on_Hf": 0.63}}, "Si_O_Si_bridges": 42, "oxygens_on_one_Si": 12, "O_O_bonds": 0}, "structure_from_the_learned_potentials": {"cell_angstrom": [10.5, 10.5, 31.0], "elements": "Si O O O O Si O Si O O O O O O O O Si O O O O Si Si O Si Si Si Si O O O O O O O O O Si O O O Si Si O O O Si O Si Si Si Si O O Si O O O O O O O Si Si O O Si Si O Si O O O O O O O Hf O O O O O O Hf Hf Hf Hf Hf Hf Hf O O Hf Hf Hf Hf Hf Hf Hf Hf Hf Hf O O O O O Hf O O O Hf O O Hf O O O O O O O O O O O O O Hf O O Hf O O O O O Hf O O O O O O O O Te O O U O O U O O O O U Te O O U O O O O O O U U O O O", "tags": "000001100110010111111111100010001000000110111110011101001001010011111110221112121112121112222121111112212212211121221112221222122211222211122112111111111111111111111111111111", "positions_angstrom": [[9.438, 1.567, 7.632], [3.667, 6.087, 7.791], [10.252, 8.343, 6.011], [7.912, 2.169, 7.784], [0.241, 3.894, 8.913], [3.623, 3.502, 14.325], [4.8, 0.398, 18.791], [0.986, 3.529, 7.539], [6.335, 0.138, 7.546], [7.351, 3.336, 10.412], [6.973, 1.253, 14.37], [3.45, 8.221, 9.314], [4.907, 9.695, 5.654], [1.035, 2.038, 11.275], [9.073, 8.654, 8.51], [1.89, 7.555, 12.676], [9.562, 9.097, 12.185], [5.892, 1.761, 11.975], [9.778, 7.949, 11.052], [0.707, 3.91, 15.932], [2.657, 2.973, 13.146], [5.093, 5.398, 10.991], [1.732, 2.839, 16.569], [10.128, 8.459, 13.552], [10.363, 5.104, 9.988], [6.342, 1.71, 7.901], [2.511, 9.424, 8.724], [1.383, 8.343, 6.214], [7.966, 9.341, 12.511], [2.467, 2.821, 7.662], [5.47, 8.047, 7.594], [5.261, 2.635, 7.085], [9.488, 5.198, 14.546], [9.355, 0.16, 6.851], [1.267, 4.969, 6.865], [10.402, 2.577, 6.776], [9.43, 6.233, 9.251], [3.481, 10.419, 6.066], [10.253, 1.352, 9.025], [1.757, 10.329, 9.83], [5.284, 6.353, 9.706], [2.72, 5.62, 6.544], [1.256, 2.155, 12.902], [9.347, 4.712, 11.263], [5.614, 1.702, 9.351], [6.578, 5.444, 11.726], [2.112, 6.123, 11.897], [7.583, 8.795, 6.266], [6.082, 9.27, 6.731], [5.898, 2.63, 10.594], [6.433, 2.391, 13.395], [8.888, 7.66, 9.738], [2.229, 6.995, 5.781], [2.208, 0.378, 18.431], [9.071, 9.065, 6.922], [2.196, 9.582, 5.496], [8.752, 2.867, 15.799], [1.453, 8.596, 7.82], [3.56, 4.339, 5.878], [6.301, 5.303, 16.296], [3.37, 10.364, 7.706], [10.209, 10.411, 11.487], [4.518, 7.212, 8.603], [3.714, 2.834, 6.565], [7.63, 3.452, 13.008], [1.228, 9.318, 15.593], [9.902, 3.674, 14.95], [7.804, 4.316, 11.626], [1.257, 5.232, 12.955], [0.514, 0.776, 10.364], [4.81, 3.834, 10.653], [3.457, 1.497, 5.635], [0.381, 9.845, 23.478], [3.886, 2.071, 23.686], [9.192, 0.72, 21.802], [0.594, 6.115, 19.711], [5.615, 0.768, 21.321], [7.384, 0.599, 25.067], [5.699, 3.534, 21.832], [7.38, 9.844, 23.48], [3.899, 2.821, 20.138], [9.129, 6.017, 21.295], [2.095, 3.421, 21.776], [5.632, 7.005, 25.498], [7.416, 10.014, 21.34], [3.884, 0.597, 25.065], [7.323, 4.703, 21.378], [5.785, 1.979, 19.444], [0.376, 9.982, 21.337], [2.132, 8.436, 23.962], [9.133, 3.189, 23.982], [9.131, 4.563, 25.451], [2.134, 1.749, 25.502], [0.318, 6.587, 14.027], [5.633, 8.435, 23.962], [9.118, 2.089, 20.364], [7.716, 1.112, 16.181], [1.994, 2.179, 19.823], [2.183, 7.357, 20.263], [3.881, 4.531, 21.333], [4.003, 10.14, 21.406], [7.382, 5.855, 25.077], [3.882, 5.856, 25.076], [5.666, 8.753, 21.85], [9.132, 7.004, 25.497], [5.631, 9.81, 25.429], [7.379, 8.498, 19.944], [2.13, 4.563, 25.451], [5.634, 3.187, 23.983], [9.297, 10.446, 16.96], [1.537, 6.669, 15.579], [2.217, 0.616, 21.215], [0.382, 5.855, 25.075], [2.006, 8.623, 21.868], [3.881, 4.595, 23.497], [0.383, 0.599, 25.065], [0.606, 8.718, 19.696], [5.514, 7.703, 18.115], [0.065, 0.82, 19.595], [0.382, 4.597, 23.496], [5.632, 4.564, 25.451], [7.383, 4.597, 23.496], [5.503, 3.991, 18.518], [0.383, 2.074, 23.687], [9.135, 9.808, 25.43], [2.131, 7.005, 25.496], [1.49, 0.663, 13.503], [3.883, 7.319, 23.68], [0.382, 7.318, 23.679], [9.133, 8.434, 23.962], [9.227, 8.702, 21.702], [2.164, 5.917, 21.688], [2.134, 3.188, 23.982], [9.134, 1.747, 25.504], [7.382, 7.318, 23.679], [7.385, 2.073, 23.688], [0.276, 3.317, 20.018], [0.941, 1.418, 16.453], [0.46, 4.785, 21.382], [5.636, 1.748, 25.504], [2.134, 9.81, 25.43], [3.846, 8.628, 20.071], [7.59, 0.839, 19.8], [3.878, 9.844, 23.477], [3.717, 5.881, 11.714], [10.472, 2.791, 13.682], [3.789, 6.016, 19.804], [3.322, 6.256, 16.03], [7.207, 5.955, 19.624], [6.806, 2.101, 17.567], [2.464, 9.422, 14.125], [9.077, 3.52, 21.902], [3.122, 2.88, 15.729], [5.559, 7.277, 19.999], [5.164, 3.148, 14.055], [2.107, 3.126, 18.087], [9.321, 7.924, 17.975], [4.0, 7.854, 15.295], [9.217, 7.18, 19.622], [6.732, 9.53, 11.028], [3.768, 9.631, 12.92], [1.27, 5.783, 10.505], [7.203, 4.475, 17.685], [3.607, 5.15, 14.494], [7.336, 7.85, 10.204], [3.601, 10.498, 15.689], [7.605, 3.393, 19.823], [6.231, 10.066, 16.562], [7.731, 0.171, 10.07], [0.626, 10.251, 17.605], [4.48, 9.46, 17.148], [2.886, 8.459, 17.668], [5.62, 6.024, 21.61], [8.957, 5.112, 17.944]]}, "structure_after_r2SCAN": {"cell_angstrom": [10.5, 10.5, 31.0], "elements": "Si O O O O Si O Si O O O O O O O O Si O O O O Si Si O Si Si Si Si O O O O O O O O O Si O O O Si Si O O O Si O Si Si Si Si O O Si O O O O O O O Si Si O O Si Si O Si O O O O O O O Hf O O O O O O Hf Hf Hf Hf Hf Hf Hf O O Hf Hf Hf Hf Hf Hf Hf Hf Hf Hf O O O O O Hf O O O Hf O O Hf O O O O O O O O O O O O O Hf O O Hf O O O O O Hf O O O O O O O O Te O O U O O U O O O O U Te O O U O O O O O O U U O O O", "tags": "000001100110010111111111100010001000000110111110011101001001010011111110221112121112121112222121111112212212211121221112221222122211222211122112111111111111111111111111111111", "positions_angstrom": [[9.438, 1.567, 7.632], [3.667, 6.087, 7.791], [10.252, 8.343, 6.011], [7.912, 2.169, 7.784], [0.241, 3.894, 8.913], [3.898, 3.609, 14.047], [5.195, 0.48, 18.897], [0.986, 3.529, 7.539], [6.335, 0.138, 7.546], [7.5, 3.401, 10.36], [7.204, 1.38, 14.368], [3.45, 8.221, 9.314], [4.907, 9.695, 5.654], [1.161, 2.054, 11.188], [9.073, 8.654, 8.51], [2.098, 7.653, 12.603], [9.621, 9.118, 12.182], [6.149, 1.794, 11.954], [9.875, 8.027, 11.002], [1.154, 3.813, 15.973], [2.947, 3.118, 12.833], [5.237, 5.434, 10.953], [2.249, 2.682, 16.336], [10.155, 8.418, 13.535], [10.447, 5.152, 9.946], [6.342, 1.71, 7.901], [2.511, 9.424, 8.724], [1.383, 8.343, 6.214], [8.021, 9.373, 12.479], [2.467, 2.821, 7.662], [5.47, 8.047, 7.594], [5.261, 2.635, 7.085], [9.873, 5.148, 14.612], [9.355, 0.16, 6.851], [1.267, 4.969, 6.865], [10.402, 2.577, 6.776], [9.43, 6.233, 9.251], [3.481, 10.419, 6.066], [10.253, 1.352, 9.025], [1.752, 10.297, 9.845], [5.374, 6.361, 9.648], [2.72, 5.62, 6.544], [1.615, 2.17, 12.748], [9.514, 4.777, 11.268], [5.692, 1.715, 9.382], [6.722, 5.479, 11.695], [2.248, 6.193, 11.797], [7.583, 8.795, 6.266], [6.082, 9.27, 6.731], [6.063, 2.673, 10.577], [6.71, 2.49, 13.327], [8.932, 7.674, 9.739], [2.229, 6.995, 5.781], [2.795, -0.155, 17.885], [9.071, 9.065, 6.922], [2.196, 9.582, 5.496], [9.171, 2.91, 15.864], [1.453, 8.596, 7.82], [3.56, 4.339, 5.878], [6.902, 5.216, 16.24], [3.37, 10.364, 7.706], [10.278, 10.48, 11.57], [4.518, 7.212, 8.603], [3.714, 2.834, 6.565], [7.928, 3.501, 12.944], [1.695, 9.263, 15.233], [10.36, 3.644, 14.957], [7.972, 4.381, 11.568], [1.413, 5.341, 12.896], [0.532, 0.782, 10.353], [4.961, 3.861, 10.666], [3.457, 1.497, 5.635], [1.196, 9.76, 23.054], [4.7, 1.986, 23.262], [9.987, 0.622, 21.416], [1.395, 6.047, 19.253], [6.445, 0.696, 21.14], [8.199, 0.513, 24.643], [6.614, 3.346, 21.366], [8.195, 9.759, 23.056], [4.605, 2.86, 19.84], [9.95, 5.88, 20.847], [2.852, 3.343, 21.399], [6.447, 6.92, 25.074], [8.227, 9.967, 20.955], [4.698, 0.512, 24.642], [8.157, 4.68, 20.952], [6.44, 2.034, 19.42], [1.154, 9.876, 20.973], [2.947, 8.351, 23.539], [9.948, 3.104, 23.558], [9.946, 4.478, 25.028], [2.949, 1.663, 25.078], [0.548, 6.662, 14.047], [6.448, 8.35, 23.538], [9.952, 2.009, 19.985], [7.973, 1.087, 16.118], [2.752, 2.132, 19.597], [2.951, 7.338, 19.718], [4.718, 4.58, 20.9], [4.784, 10.119, 20.948], [8.197, 5.77, 24.653], [4.697, 5.77, 24.652], [6.457, 8.65, 21.387], [9.947, 6.919, 25.074], [6.446, 9.724, 25.005], [8.164, 8.527, 19.449], [2.945, 4.478, 25.027], [6.448, 3.102, 23.559], [9.659, 10.61, 16.785], [1.792, 6.656, 15.59], [2.963, 0.54, 20.86], [1.197, 5.769, 24.652], [2.858, 8.559, 21.401], [4.695, 4.51, 23.073], [1.198, 0.513, 24.642], [1.242, 8.611, 19.37], [6.158, 7.73, 17.709], [0.87, 0.737, 19.245], [1.196, 4.511, 23.072], [6.447, 4.478, 25.027], [8.198, 4.512, 23.072], [6.403, 4.241, 18.887], [1.198, 1.988, 23.263], [9.95, 9.723, 25.006], [2.946, 6.919, 25.072], [2.058, 0.689, 13.27], [4.698, 7.234, 23.257], [1.196, 7.233, 23.255], [9.948, 8.349, 23.539], [9.975, 8.609, 21.328], [2.987, 5.823, 21.191], [2.949, 3.102, 23.558], [9.948, 1.662, 25.08], [8.197, 7.233, 23.256], [8.199, 1.988, 23.264], [1.067, 3.277, 19.625], [1.412, 1.286, 16.241], [1.252, 4.762, 20.969], [6.45, 1.663, 25.081], [2.948, 9.725, 25.007], [4.657, 8.639, 19.558], [8.304, 0.913, 19.485], [4.693, 9.758, 23.054], [3.85, 5.934, 11.657], [10.9, 2.728, 13.707], [4.63, 6.072, 19.416], [3.57, 6.267, 16.004], [8.046, 6.032, 19.286], [7.092, 2.248, 17.431], [2.997, 9.402, 13.855], [9.839, 3.4, 21.497], [3.461, 2.699, 15.298], [6.375, 7.277, 19.612], [5.474, 3.382, 13.852], [2.915, 2.812, 17.764], [10.245, 8.171, 17.434], [4.302, 7.82, 15.213], [10.025, 7.095, 19.044], [6.832, 9.599, 10.966], [4.336, 9.546, 12.706], [1.372, 5.852, 10.427], [7.92, 4.396, 17.475], [3.754, 5.193, 14.398], [7.402, 7.874, 10.258], [4.251, 10.363, 15.58], [8.718, 3.489, 19.242], [6.647, 10.145, 16.658], [7.897, 0.184, 10.032], [0.997, 10.068, 17.249], [4.84, 9.425, 17.148], [3.323, 7.866, 17.59], [6.435, 5.933, 21.237], [9.71, 5.647, 17.639]]}, "run_times": ["melt and quench of 2 cells with the learned potential PET-MAD, 64 runs (174 atoms): 2,227 to 6,177 s each on 4 vCPUs (AMD EPYC, Intel Xeon).", "r²SCAN relaxation, 127 runs (174 atoms): 573 to 6,241 s each on 16 vCPUs (AMD EPYC, Intel Xeon).", "HSE06 single point, 4 runs (174 atoms): 844 to 1,177 s each on 16 vCPUs (AMD EPYC)."]}